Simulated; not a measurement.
{"formula": "RbAgS", "space_group": "Cmcm", "property": "band gap", "method": {"name": "HSE06, without phonons or spin–orbit coupling, but for the values that name the coupling", "program": "dft", "known_error": "In our tests on 80 compounds of Cu or Ag, HSE06 missed the measured gap by 0.35 eV on average, and was usually too narrow."}, "notes": ["HSE06's band edges were sought on its k-mesh, at points where the ground state's bands lie at or near their edges, and where its own levels pointed to a narrower gap. So a place that symmetry doesn't fix is usually taken from those bands, and is only rough.", "Coordinates of k are in the reciprocal axes of the conventional cell."], "values": {"band_gap_eV": 3.02, "gap_type": "indirect", "valence_top_at": "zone-boundary point k = (0, 1, 0)", "conduction_bottom_at": "near k = (0, 0.12, 0)", "least_direct_gap_eV": 3.42, "least_direct_gap_at": "near k = (0, 0.17, 0)", "band_gap_with_spin_orbit_eV": 3.01}, "structure": {"cell": {"a": 6.591, "b": 8.298, "c": 6.242}, "sites": [["Rb", "4c", 0, 0.3744, 0.25], ["Ag", "4a", 0, 0, 0], ["S", "4c", 0, 0.7858, 0.25]], "relaxed_in": "r²SCAN+rVV10", "starting_structure": "a calculated one from the Open Quantum Materials Database"}, "ground_state": {"method": "r²SCAN+rVV10", "program": "dft", "energy_above_hull_meV_per_atom": 0, "band_gap_eV": 2.37, "magnetic_order": "none"}, "notes_on_the_results": {"notes": ["The gap with spin–orbit coupling is HSE06's, less the 0.01 eV that the coupling takes from the gap in r²SCAN on this structure.", "The remaining notes are on the crystal's structure and ground state.", "An estimate puts this formula's other structure higher. It rests on a stored DFT result in the DFT code's r²SCAN, shifted by a fit to the scale of the DFT code's r²SCAN+rVV10. Only the shift depends on a structure that a learned potential relaxed."]}, "run_times": {"this_property": ["HSE06 single point with band energies (6 atoms, 64 k-points, bands at 2 k-points): 12 s on 16 vCPUs (Intel Xeon).", "r²SCAN single point, 2 runs (6 atoms): 6 s (60 k-points) and 14 s (216 k-points) on 4 vCPUs (Intel Xeon).", "r²SCAN single point with band energies, 3 runs (6 atoms, 60 k-points): from 5 s (bands at 10 k-points) to 17 s (bands at 79 k-points) on 4 vCPUs, summing to 28 s.", "r²SCAN+SOC single point with band energies (6 atoms, 60 k-points, with a search for the band edges over many further k-points): 7 s on 16 vCPUs (AMD EPYC).", "Together these used 8.3 vCPU-minutes.", "Of these, the runs added for a study of the band edges with spin–orbit coupling (methods run: r²SCAN, r²SCAN+SOC) used 5.1 vCPU-minutes.", "A calculation may also rest on runs that weren't added for it."]}}